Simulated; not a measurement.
{"formula": "La3Co", "space_group": "P6_3/mcm", "property": "relaxed structure and formation energy", "method": {"name": "r²SCAN", "program": "dft", "known_error": "On magnetic metals in our tests, it missed measured formation enthalpies by 0.08 eV per atom and volumes by 2% on average. Its competing phases and elements may have used any of our builds. Put on one zero, their energies agreed within 0.13 meV per atom in nine of ten, but about one magnetic run in fifty ended in another state."}, "notes": ["A learned potential took the relaxation's first steps, and DFT finished it. No distortion of lower symmetry was looked for, except any that an order of spins or orbitals brings, so the crystal may be unstable against one.", "The hull is built from a list of measured and predicted phases of these elements, in the same method. Most of those were relaxed by a learned potential and then loosely by DFT, which in a few left the potential's cell as it was.", "In our tests the cohesive energies of 22 transition metals missed by 0.4 eV per atom on average, and a compound carries its elements' errors in proportion.", "The states at the Fermi level are averaged over about 0.1 eV.", "The formation energy is relative to double hcp La and ferromagnetic fcc Co (lower in r²SCAN than its usual form).", "r²SCAN puts the magnetic metals Cr, Fe and Co too low in energy beside many of their compounds, so one that has been made can seem unstable, most of all where that element is among its competing phases. In our tests, the formation energies of CoSb, Co₂P, Zr₂Co, HfCo₂, FeGe, FeSi and Cr₃Si lay about 0.1 to 0.2 eV per atom above measured ones, but those of Pt's alloys with Cr or Fe (CrPt₃, FePt, FePt₃ and Fe₃Pt) lay about as far below."], "caution": "Some of these results are doubtful; see the notes after them.", "values": {"formation_energy_eV_per_atom": 0.016, "energy_above_hull_meV_per_atom": 69, "cohesive_energy_eV_per_atom": 4.11, "band_gap_eV": 0.0, "states_at_fermi_level_per_eV_per_atom": 1.18, "unenhanced_sommerfeld_coefficient_mJ_per_K2_per_mol_of_atoms": 2.79, "density_g_per_cm3": 6.19, "volume_Å3_per_atom": 31.88, "magnetic_order": "antiferromagnetic", "kind_of_order_is_decided_in_this_method": true, "net_moment_μB_per_formula_unit": 0.0, "dimensions_of_bonding": 3, "is_polar": false, "nearest_neighbours_Å": {"La–Co": 2.77}, "neighbours": {"La": "2 Co at 2.77 Å (69° apart) and 12 La (6 at 3.87, 4 at 3.96 and 2 at 3.97 Å)", "Co": "6 La at 2.77 Å and 2 Co at 3.12 Å"}, "lowest_mixture_of_other_formulas": [{"formula": "La4Co", "space_group": "I4_1/amd", "share_of_atoms": 0.833, "formation_energy_eV_per_atom": -0.05, "structure_is_from": "Alexandria"}, {"formula": "LaCo", "space_group": "P6_3/mmc", "share_of_atoms": 0.167, "formation_energy_eV_per_atom": -0.07, "structure_is_from": "our own calculations"}], "energy_above_that_mixture_meV_per_atom": 69}, "measured": ["Measured on CoLa3 (D0_11, Pnma): band gap 0 eV (a metal, no gap).", "Measured on CoLa3 (Pnma): band gap 0 eV (a metal, no gap)."], "structure": {"cell": {"a": 6.867, "c": 6.244}, "sites": [["La", "6g", 0.3335, 0, 0.25], ["Co", "2b", 0, 0, 0]], "relaxed_in": "r²SCAN", "before_relaxation": {"source": "a calculated one from the Alexandria database", "space_group": "P6_3/mcm", "cell": {"a": 6.83, "c": 6.361}, "sites": [["La", "6g", 0.3317, 0, 0.25], ["Co", "2b", 0, 0, 0]]}}, "notes_on_the_results": {"notes": ["Another structure of this formula, one from the Materials Project in space group Pnma, lies 40 meV per atom below the crystal. That structure has a formation energy of −0.024 eV per atom and 29.9 Å³ per atom, and is listed with 16 atoms in its primitive cell. On its own mesh of k-points, that structure's gap is zero in r²SCAN. The Materials Project or the COD lists a sample in that space group.", "DFT often gives a metal weak moments that the real one lacks, so this one's may not be real."]}, "run_times": {"relaxation_and_ground_state": ["The learned potential PET-OMat, first guess at the structure, which DFT may not use (8 atoms): 12 s on 4 vCPUs (AMD EPYC).", "r²SCAN single point, 7 runs: from 11 s (8 atoms, 150 k-points, light settings) to 2.5 min (8 atoms, 8×8×8 k-mesh, spin-polarised) on 4 vCPUs (Intel Xeon), summing to 7.9 min.", "r²SCAN single point, 4 runs (16 atoms, spin-polarised): from 32 s to 84 s (both of those: 108 k-points, light settings) on 16 vCPUs (Intel Xeon), summing to 4.1 min.", "r²SCAN relaxation (8 atoms, 6×6×6 k-mesh, spin-polarised, 8 steps): 30 s on 16 vCPUs (Intel Xeon).", "r²SCAN single point (8 atoms, 150 k-points, spin-polarised, light settings): 2.7 min on 4 vCPUs (Intel Xeon).", "r²SCAN single point with band energies (16 atoms, 256 k-points, bands at 107 k-points, spin-polarised): 1.9 min on 16 vCPUs (Intel Xeon).", "Together these used 2.5 vCPU-hours."]}}